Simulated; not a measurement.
{"formula": "KLa2NbO6", "space_group": "C2/m", "property": "Seebeck coefficient against doping and temperature", "of": {"carriers": "holes"}, "method": {"name": "Boltzmann equation at a constant relaxation time, on HSE06's bands with spin–orbit coupling, as our own script fitted them to its levels and r²SCAN's", "program": "The DFT code and BoltzTraP2 26.3.1", "known_error": "In our only tests with gaps over 1 eV in r²SCAN, on three oxides and TiCoSb, whose gaps reach 2.2 eV, it fell short of all 14 measured coefficients, typically by a third. Our checks add no k-points between the lines that a note describes, so a value can occasionally be off by several times what they show, above all where many bands cross near an edge, as in a supercell."}, "notes": ["Each mass is that of one parabolic band with as many holes and the same conductivity or Seebeck coefficient.", "The values without an axis are for grains of all orientations side by side. In so low a symmetry the axes are the conductivity's principal ones, which are found anew at each doping and temperature.", "While one sign of carrier conducts, the coefficient depends on how the relaxation time changes with energy, and not on its length. The second set of values has scattering in proportion to the density of states, which in doped crystals missed measurements by more, nearly always falling short, and sometimes had the wrong sign.", "Doping only moves the Fermi level in the static crystal's bands, which is crude at 10²¹ per cm³. Phonon drag and polarons are left out, and whether the crystal can be so doped or so heated isn't calculated.", "The remaining notes are on the crystal's structure and ground state.", "In a wide-gap oxide of Ti, V, Nb, Ta, Mo or W, the gap in r²SCAN is typically 0 to 15% below the measured edge of absorption, by our tests."], "caution": "Some of these results are doubtful; see the notes after them.", "values": {"net_doping_per_cm3": [1e+18, 1e+19, 1e+20, 1e+21], "seebeck_coefficient_microvolt_per_K": {"300 K": [759, 560, 363, 170], "600 K": [815, 616, 418, 219], "900 K": [844, 646, 447, 248]}, "seebeck_coefficient_with_scattering_by_density_of_states_microvolt_per_K": {"300 K": [730, 532, 335, 151], "600 K": [806, 608, 410, 214], "900 K": [838, 640, 442, 243]}, "seebeck_coefficient_by_axis_microvolt_per_K": {"best conducting": {"300 K": [755, 556, 358, 165], "600 K": [816, 618, 419, 222], "900 K": [848, 650, 452, 253]}, "second": {"300 K": [772, 573, 376, 182], "600 K": [814, 616, 417, 217], "900 K": [835, 637, 438, 238]}, "third": {"300 K": [733, 535, 337, 142], "600 K": [803, 604, 406, 210], "900 K": [846, 648, 449, 253]}}, "conductivity_over_relaxation_time_1e18_per_ohm_m_s": {"300 K": [0.0053, 0.053, 0.52, 4.5], "600 K": [0.0034, 0.034, 0.34, 3.2], "900 K": [0.0026, 0.026, 0.26, 2.5]}, "conductivity_over_relaxation_time_by_axis_1e18_per_ohm_m_s": {"best conducting": {"300 K": [0.0096, 0.096, 0.94, 8.1], "600 K": [0.0062, 0.062, 0.61, 5.7], "900 K": [0.0048, 0.048, 0.47, 4.5]}, "second": {"300 K": [0.0052, 0.052, 0.51, 4.7], "600 K": [0.0036, 0.036, 0.36, 3.3], "900 K": [0.0027, 0.027, 0.27, 2.5]}, "third": {"300 K": [0.0011, 0.011, 0.1, 0.83], "600 K": [0.00059, 0.0059, 0.058, 0.52], "900 K": [0.00044, 0.0044, 0.044, 0.41]}}, "fermi_level_below_the_valence_band_top_eV": {"300 K": [-0.18, -0.12, -0.06, 0.01], "600 K": [-0.41, -0.29, -0.17, -0.04], "900 K": [-0.65, -0.47, -0.29, -0.1]}, "conductivity_mass_in_electron_masses": {"300 K": [5.3, 5.3, 5.4, 6.2], "600 K": [8.2, 8.2, 8.2, 8.8], "900 K": [11, 11, 11, 11]}, "seebeck_mass_in_electron_masses": {"300 K": [7.8, 7.8, 7.8, 7.3], "600 K": [6.0, 6.0, 6.0, 5.7], "900 K": [5.0, 5.0, 5.0, 4.8]}, "highest_power_factor_over_relaxation_time_1e10_W_per_m_K2_s": {"300 K": 13, "600 K": 15, "900 K": 15}, "doping_at_that_power_factor_per_cm3": {"300 K": 8e+20, "600 K": 1e+21, "900 K": 1e+21}, "seebeck_coefficient_at_that_power_factor_microvolt_per_K": {"300 K": 185, "600 K": 219, "900 K": 248}, "gap_of_these_bands_eV": 5.26}, "structure": {"cell": {"a": 12.763, "b": 5.788, "c": 8.9, "beta": 106.1}, "sites": [["K", "4i", 0.1149, 0, 0.4818], ["La", "4i", 0.1299, 0, 0.9279], ["La", "4i", 0.4105, 0, 0.7931], ["Nb", "4i", 0.3411, 0, 0.2973], ["O", "4g", 0, 0.2524, 0], ["O", "4i", 0.3224, 0, 0.4942], ["O", "8j", 0.0489, 0.2702, 0.7058], ["O", "8j", 0.2375, 0.2307, 0.1691]], "relaxed_in": "r²SCAN", "starting_structure": "a calculated one from the Materials Project"}, "ground_state": {"method": "r²SCAN", "program": "dft", "energy_above_hull_meV_per_atom": 0, "magnetic_order": "none"}, "notes_on_the_results": {"notes": ["The holes are so heavy that they may hop rather than move in bands, which the calculation assumes.", "The bands are r²SCAN's, corrected by a fit to HSE06's own levels at 36 k-points. Near the edges the fit misses a point that is left out of it by about 3 meV, on average.", "The bands have a gap of 5.26 eV, against a gap of 4.22 eV in r²SCAN with spin–orbit coupling. HSE06 places f bands only roughly, so these results would be unreliable if the narrow f bands of La lay near a band edge, which this calculation doesn't tell.", "Within 0.3 eV of their top, the valence bands have maxima at the zone-boundary point k = (0.5, 0.5, −0.5) (2 valleys), at the zone-boundary point k = (1, 0, 0) (one valley), at the zone-boundary point k = (1, 0, 0) (one valley, 0.04 eV lower), at the zone-boundary point k = (0.5, 0.5, 0) (2 valleys, 0.09 eV lower) and further off at other points. Here k is in the reciprocal axes of the conventional cell. Valleys with a barrier of under 15 meV between them count as one. Where two bands cross, the interpolation can make the crossing look like a valley.", "The sums count the calculated bands' states within 1.2 eV of the band edges, with BoltzTraP2's limit on the Fermi function's argument (fd._FD_XMAX) set to 60. For the second set, our script finds the mean squared velocity at each energy in bins of 0.005 meV, on up to eight randomly shifted k-meshes.", "BoltzTraP2 interpolated the bands from 367 k-points that symmetry leaves distinct, and misses further points near the edges by about 1 meV. The crystal's lattice planes lie up to 8.6 Å apart, so each k-point near a band edge was put on a line of 12 across the zone, at right angles to those planes. As a check, the sums were repeated with lines of half as many, and with a Fourier series that is smoother from one line to the next, each time with other random shifts. That changes the given tables of Seebeck coefficients and conductivities by 2% or less, with a coefficient's size taken as at least 86 μV/K and at most 500.", "The highest power factor is sought among the dopings of 10¹⁷ to 10²¹ per cm³ that give the coefficient the carriers' own sign, and leave the Fermi level within 0.5 eV of the gap. At 600 and 900 K it is still rising at one of those limits."]}, "run_times": {"this_property": ["r²SCAN+SOC single point with band energies, 5 runs (20 atoms, 30 k-points): from 19 s (bands at 6 k-points) to 39 s (bands at 50 k-points) on 16 vCPUs (AMD EPYC), summing to 2.6 min.", "Gaussian-process model of a hybrid's correction to the bands, 3 runs: 1 to 2 s each on 4 vCPUs (Intel Xeon), summing to 4 s.", "HSE06+SOC single point with band energies, 3 runs (20 atoms, 15 k-points, light settings): from 69 s (bands at 9 k-points) to 76 s (bands at 12 k-points) on 32 vCPUs (AMD EPYC), summing to 3.6 min.", "r²SCAN+SOC single point with band energies, 3 runs (20 atoms, 30 k-points, bands at 81 k-points): 2.4 to 2.5 min each on 16 vCPUs (Intel Xeon), summing to 7.3 min.", "BoltzTraP2, band interpolation and Boltzmann transport, 3 runs (20 atoms, 22 bands): from 25 s (187 irreducible k-points) to 39 s (367 irreducible k-points) on 4 vCPUs (AMD EPYC), summing to 93 s.", "BoltzTraP2, band interpolation and search for valleys (20 atoms, 22 bands, 130 irreducible k-points): 3 s on 4 vCPUs (AMD EPYC).", "Together these used 4.7 vCPU-hours."]}}